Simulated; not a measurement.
{"formula": "MnGe3Cl8", "space_group": "P1", "property": "band gap", "method": {"name": "HSE06, without phonons or spin–orbit coupling", "program": "dft", "known_error": "We have no test on such magnets, and in our tests on 44 magnetic insulators of 3d metals HSE06 missed the measured gap by 0.7 eV on average."}, "notes": ["Whether the gap is direct is judged in the zone of the magnetic cell, which is twice as large as the crystal's primitive cell and folds its bands.", "Excitations within a partly filled d shell can absorb light far below this gap.", "The remaining notes are on the crystal's structure and ground state.", "r²SCAN+U+rVV10 can choose the wrong magnetic order, or give one to a crystal that really has none."], "caution": "The crystal's structure or ground state is in some doubt; see the notes after the results.", "values": {"band_gap_eV": 3.86, "gap_type": "direct", "least_direct_gap_eV": 3.86, "sizes_of_the_largest_moments_within_atomic_spheres_μB": {"Mn": 4.46}}, "structure": {"cell": {"a": 5.213, "b": 7.955, "c": 8.248, "alpha": 107.98, "beta": 95.92, "gamma": 103.91}, "sites": [["Mn", "1a", 0, 0, 0], ["Ge", "1a", 0.4349, 0.8954, 0.6212], ["Ge", "1a", 0.4729, 0.3353, 0.4261], ["Ge", "1a", 0.9953, 0.5604, 0.1867], ["Cl", "1a", 0.0594, 0.0922, 0.32], ["Cl", "1a", 0.1648, 0.3317, 1.0104], ["Cl", "1a", 0.2563, 0.5248, 0.5964], ["Cl", "1a", 0.438, 0.7625, 0.2809], ["Cl", "1a", 0.5007, 1.0056, 0.9677], ["Cl", "1a", 0.6127, 0.233, 0.6495], ["Cl", "1a", 0.8829, 0.8821, 0.6666], ["Cl", "1a", 0.8863, 0.663, 0.9597]], "relaxed_in": "r²SCAN+U+rVV10 (U = 1.7 eV on Mn)", "starting_structure": "a calculated one from the Alexandria database"}, "ground_state": {"method": "r²SCAN+U+rVV10", "program": "dft", "energy_above_hull_meV_per_atom": 47, "band_gap_eV": 3.28, "magnetic_order": "antiferromagnetic"}, "notes_on_the_results": {"notes": ["The remaining notes are on the crystal's structure and ground state.", "The crystal's relaxation moved far from the starting structure."]}, "run_times": {"this_property": ["HSE06 single point with band energies (24 atoms, 8 k-points, bands at 4 k-points, spin-polarised): 91 s on 16 vCPUs (Intel Xeon)."]}}